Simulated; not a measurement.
{"formula": "Bi4Ge3O12", "space_group": "I-43d", "property": "relaxed structure and ground state", "method": {"name": "vdW-DF3-opt2", "program": "VASP 6.6.1", "in_general": "The crystal is relaxed with density functional theory in VASP, a plane-wave PAW code, using vdW-DF3-opt2, a nonlocal van der Waals functional, with spin. DFT starts from a learned potential's guess (PET-MAD or PET-OMat) where that lies near the starting structure, and from the starting structure too where the guess goes far. A few collinear magnetic orders are tried wherever a moment survives, and the relaxation keeps the starting symmetry unless such an order lowers it. All this is at 0 K, for perfectly ordered crystals, without zero-point energy, spin–orbit coupling or a Hubbard U. VASP gives the energies, forces and stresses, and our own optimiser moves the atoms and the cell, with the stress corrected for the finite cutoff.", "caveats": ["Spin–orbit coupling, which is left out, may narrow this gap. In our tests on 266 insulators with bismuth, pooled over methods from PBE and r²SCAN to hybrids and G₀W₀, it took 0.45 eV off the gap in the median, and up to 1.7."]}, "values": {"volume_Å3_per_atom": 15.38, "density_g_per_cm3": 7.08, "formation_energy_eV_per_atom": -1.606, "band_gap_eV": 3.56, "least_direct_gap_eV": 3.59, "magnetic_order": "none"}, "structure": {"cell": {"a": 10.535}, "sites": [["Bi", "16c", 0.0844, 0.0844, 0.0844], ["Ge", "12a", 0.375, 0, 0.25], ["O", "48e", 0.0401, 0.1253, 0.677]], "relaxed_in": "vdW-DF3-opt2", "starting_structure": "a measured one from the Crystallography Open Database", "before_relaxation": {"space_group": "I-43d", "cell": {"a": 10.524}, "sites": [["Bi", "16c", 0.0875, 0.0875, 0.0875], ["Ge", "12a", 0.375, 0, 0.25], ["O", "48e", 0.0377, 0.1233, 0.6805]]}}, "measured": ["Measured at an unlisted temperature: a = 10.524 Å (Kristallografiya 35, 361, 1990; COD 1536787). The relaxed volume is 0.3% larger. In the measured cell, the relaxed fractional coordinates put every atom within 0.06 Å of its measured place."], "notes_on_the_results": {"notes": ["Relaxed Bi₄Ge₃O₁₂: space group I-43d, 38 atoms in the primitive cell, 15.38 Å³ per atom, 7.08 g/cm³", "Neighbours: Bi has 6 O (3 at 2.21 and 3 at 2.57 Å). Ge has 4 O at 1.77 Å [GeO₄ tetrahedron, angles 105 to 119°]. O has 1 Ge at 1.77 Å and 2 Bi at 2.21 and 2.57 Å. The shortest Bi–Ge distance is 3.63 Å and Bi–Bi 3.92 Å.", "Formation energy: −1.606 eV per atom, from rhombohedral Bi (space group R-3m), Ge (space group Fd-3m) and O₂ molecules.", "Magnetism: no moments survive from a start with parallel spins.", "Band gap (vdW-DF3-opt2): 3.56 eV, indirect, from H to a point near k = (0.73, 0.07, 0). At their nearest, the two edges' k-points lie 0.16 Å⁻¹ apart. The least direct gap is 3.59 eV, at a point near k = (0.8, 0, 0). Spin–orbit coupling, which is left out, may narrow this gap. In our tests on 266 insulators with bismuth, pooled over methods from PBE and r²SCAN to hybrids and G₀W₀, it took 0.45 eV off the gap in the median, and up to 1.7. Here k is in the reciprocal axes of the conventional cell."]}, "run_times": {"this_calculation": ["The learned potential PET-MAD, first guess at the structure, which DFT may not use (38 atoms): 11 s on 4 vCPUs (AMD EPYC).", "VASP, vdW-DF3-opt2 single point, 2 runs (38 atoms): 2.2 min (2×2×2 k-mesh, spin-polarised, light settings) and 3.8 min (32 k-points) on 32 vCPUs.", "The learned potential PET-OMat, finite-difference Hessian to precondition DFT's relaxation (38 atoms): 9 s on 4 vCPUs (AMD EPYC).", "VASP, vdW-DF3-opt2 relaxation (38 atoms, 2×2×2 k-mesh, 3 steps): 5.6 min on 32 vCPUs (AMD EPYC).", "VASP, vdW-DF3-opt2 single point with band energies (38 atoms, 3×3×3 k-mesh, bands at 34 k-points): 9.8 min on 32 vCPUs (AMD EPYC).", "Together these used 11 vCPU-hours."]}}